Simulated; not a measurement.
{"formula": "Cu3Ni3S8", "space_group": "R-3m", "property": "electric field gradients and quadrupole couplings", "method": {"name": "r²SCAN", "program": "our DFT code", "known_error": "In our tests on 74 crystals, none a known magnet or with a U, 83 quadrupole couplings lay typically 10% from the measured ones, but small ones can be far off, and in four salts with nearly degenerate d orbitals Fe's Mössbauer splittings were mostly 1.6 to 3 times too large."}, "notes": ["The gradients are for atoms at rest. Vzz is the tensor's principal value of largest size. A coupling is the size of eQVzz/h, for the isotope's tabulated quadrupole moment Q (Stone, IAEA, INDC(NDS)-0833, 2021). A site's number counts its element's sites in the structure's order.", "The gradient at Ni is less sure than the known error says. In our repeats of gradients over 0.3 × 10²¹ V/m² that passed our other checks, our DFT code's and VASP's sizes differed by over a quarter at 17 of 48 sites of Ni and 12 of 44 of Ir, against 4% of all others.", "The gradients are those of the magnetic state, whose order, uneven filling of the orbitals or slight distortion can give a site a gradient or an asymmetry that the structure's symmetry forbids. Where it makes a site's atoms differ, the largest is given. An NQR line leaves out the hyperfine field of that order, which would split it.", "The remaining notes are on the crystal's structure and ground state.", "Without a U, r²SCAN can turn an insulating sulfide or selenide with moments into a metal, as r²SCAN did GaV₄S₈ in our tests, though most such metals had no gap in HSE06 either."], "caution": "Some of these results are doubtful; see the notes after them.", "structure": {"cell": {"a": 6.779, "c": 16.611}, "sites": [["Cu", "3a", 0, 0, 0], ["Cu", "6c", 0, 0, 0.3767], ["Ni", "9d", 0.5, 0, 0.5], ["S", "6c", 0, 0, 0.2398], ["S", "18h", 0.1544, 0.8456, 0.0898]], "relaxed_in": "r²SCAN", "starting_structure": "a calculated one from the Alexandria database"}, "values": {"sites": {"Cu1": {"Vzz_1e21_V_per_m2": -0.47, "asymmetry": 0.0, "Vzz_axis": "along c", "isotope": "63Cu", "quadrupole_coupling_size_MHz": 2.49, "highest_NQR_line_MHz": 1.24}, "Cu2": {"Vzz_1e21_V_per_m2": -0.64, "asymmetry": 0.0, "Vzz_axis": "along c (towards a neighbouring S)", "isotope": "63Cu", "quadrupole_coupling_size_MHz": 3.39, "highest_NQR_line_MHz": 1.7}, "Ni": {"Vzz_1e21_V_per_m2": -1.8, "asymmetry": 0.29, "isotope": "61Ni", "quadrupole_coupling_size_MHz": 7.05, "highest_NQR_line_MHz": 3.58}, "S1": {"Vzz_1e21_V_per_m2": null}, "S2": {"Vzz_1e21_V_per_m2": -1.98, "asymmetry": 0.27, "isotope": "33S", "quadrupole_coupling_size_MHz": 3.33, "highest_NQR_line_MHz": 1.69}}}, "ground_state": {"method": "r²SCAN", "program": "our DFT code", "energy_above_hull_meV_per_atom": 47, "magnetic_order": "ferromagnetic"}, "notes_on_the_results": {"notes": ["In 10²¹ V/m², Vzz comes out as −0.36 (asymmetry 0.00) at S1. That isn't given as a value, since it changes much with the k-points.", "At Cu2, a coarser mesh of k-points changes the gradient by 7%.", "By Löwdin's projections, Cu1's d orbitals hold 9.48 electrons, and dxy + dx²−y² − (dxz + dyz)/2 − dz² is +0.01, with z along the axis of Vzz; Cu2's d orbitals hold 9.63 electrons, and dxy + dx²−y² − (dxz + dyz)/2 − dz² is −0.01, with z along the axis of Vzz. These counts move charge from anions to cations, so they compare only between sites with like neighbours, and to about 0.03 electron. A positive imbalance makes Vzz more positive, but uneven p orbitals, which aren't counted, often outweigh it.", "At Ni and S2, a coarser mesh of k-points may change the gradient by up to a quarter, or by 0.04 × 10²¹ V/m² where it is small.", "The remaining notes are on the crystal's structure and ground state.", "DFT often gives a metal weak moments that the real one lacks, so this one's may not be real."]}, "run_times": {"this_property": ["Our DFT code, r²SCAN single point with electric field gradients, 2 runs (14 atoms, spin-polarised): 30 s (432 k-points) and 63 s (1,024 k-points) on 16 vCPUs (AMD EPYC).", "Our DFT code, r²SCAN single point (14 atoms, 8×8×8 k-mesh, spin-polarised): 45 s on 16 vCPUs (AMD EPYC).", "Together these used 37 vCPU-minutes."]}}